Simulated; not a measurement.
{"formula": "CuTiPSe5", "space_group": "P-1", "property": "doping limits", "method": {"name": "r²SCAN+rVV10 supercells of the charged native defects, at one k-point, corrected for their size, and set against HSE06's band edges", "program": "VASP 6.6.1, with our DFT code for the band edges and the permittivity, and pydefect 0.10.1 for the correction", "known_error": "Where two crystals' limits differed by 0.75 eV or more, the one with the lower value had reached the higher measured carrier density in 26 of 26 p-type pairs, mostly against three oxides, and 36 of 47 n-type ones, and in wide gaps the limits can be too hopeful by 0.7 eV or more."}, "notes": ["A limit is the Fermi level at which the first of these native defects costs nothing, and says nothing of whether a dopant dissolves or is shallow.", "The remaining notes are on the crystal's structure and ground state.", "r²SCAN+rVV10 puts Cu's and Ag's filled d levels too high, so such a compound's gap is typically 0.6 to 1.1 eV too narrow, and can close."], "structure": {"cell": {"a": 7.29, "b": 7.202, "c": 15.276, "alpha": 78.32, "beta": 89.96, "gamma": 76.75}, "sites": [["Cu", "2i", 0.0355, 0.3471, 0.3714], ["Cu", "2i", 0.447, 0.732, 0.8628], ["Ti", "2i", 0.2256, 0.4997, 0.4998], ["Ti", "2i", 0.2727, 0.5028, 0.9999], ["P", "2i", 0.0649, 0.2148, 0.1554], ["P", "2i", 0.4636, 0.6578, 0.6478], ["Se", "2i", 0.0088, 0.4596, 0.8848], ["Se", "2i", 0.0616, 0.2289, 0.529], ["Se", "2i", 0.0925, 0.0806, 0.2943], ["Se", "2i", 0.1534, 0.8667, 0.9257], ["Se", "2i", 0.2516, 0.5549, 0.3283], ["Se", "2i", 0.275, 0.4438, 0.6717], ["Se", "2i", 0.3191, 0.1395, 0.0716], ["Se", "2i", 0.4122, 0.8996, 0.7113], ["Se", "2i", 0.4393, 0.7597, 0.4997], ["Se", "2i", 0.4754, 0.612, 0.1003]], "relaxed_in": "r²SCAN+rVV10", "starting_structure": "a guess, made by putting other elements into another crystal's structure, and relaxing or resizing it with learned potentials"}, "values": {"host_band_gap_eV": 0.93, "p_type_limit_above_valence_band_eV": -0.3, "n_type_limit_below_conduction_band_eV": -0.23, "growth_for_these_limits": "the best for each doping"}, "ground_state": {"method": "r²SCAN+rVV10", "program": "our DFT code", "energy_above_hull_meV_per_atom": 0, "magnetic_order": "none"}, "notes_on_the_results": {"notes": ["The limits are from vacancies of Cu, Ti, P and Se; the vacancy of a whole PSe₄ ion; interstitial Cu, Ti, P and Se; the antisites Se on Cu, Se on Ti, Se on P, Cu on Se, Ti on Se, Ti on Cu, P on Cu, P on Ti, Cu on Ti, Cu on P, Ti on P and P on Se. Of the sites of Se, only three were calculated. Net charges are in brackets, with any spin. With its electrons paired, each is taken at its usual charges, or, if it has none, at growing charges of both signs, up to one that is too great for it, and beyond 4 only as far as its ions' full charges lead. Unpaired electrons are tried where one of those states has a level for them. A listed state needn't be the defect's stable one anywhere in the gap, and at a high charge may include carriers that the host traps beside it. No molecular ion was calculated as an interstitial. The supercell has 96 atoms, and its images lie 11.4 Å apart. There, at one mean-value k-point, away from Γ, VASP relaxed 150 defect structures with PBEsol, and then, with r²SCAN+rVV10, each defect's best at each charge that it held. A relaxation stops, often at its first step in the second functional, once it is predicted to gain under 4 meV more in the first or 8 meV in the second, and that gain is counted. One that runs out of steps may have up to 50 meV left. The size correction (after Kumagai and Oba) uses a static permittivity of 6.7 to 19.0 by axis, from our DFT code's perturbation theory with r²SCAN. That functional gives this crystal a direct gap of only 0.40 eV, so the permittivity is a rough one, from a coarse k-mesh that avoids the points of high symmetry.", "Aligned by the mean electrostatic potential, HSE06's valence-band top lies 0.24 eV below r²SCAN+rVV10's, and its conduction-band bottom 0.32 eV above r²SCAN+rVV10's, whose gap is 0.37 eV with the supercell's settings. The chemical potentials are bounded by the crystal's competing phases, calculated in our DFT code with r²SCAN+rVV10 at 0 K. Any lower form of its own formula is ignored.", "p-type limit: −0.30 eV, counted from the valence-band top into the gap, and so inside the band. Only with the Fermi level there would interstitial Cu (+) cost nothing. This is in the growth that favours p-type doping most, with chemical potentials, counted from the elements at 0 K, of −0.57 eV for Cu, −3.91 eV for Ti, −0.28 eV for P and 0.00 eV for Se, in equilibrium with elemental Se, solid TiSe₂ from the Materials Project and solid TiP₂Se₆ (structure by analogy). The limit depends on how stable solid TiP₂Se₆ really is, for which only a predicted structure was used.", "In that growth, with the Fermi level at the valence-band top, the formation energies, in the order in which the donors would pin it, are 0.30 eV for interstitial Cu (+), 1.27 eV for interstitial P (3+), 1.29 eV for Se on Cu (3+), 1.75 eV for Cu on Se (3+), 1.26 eV for interstitial P (2+, spin 1/2), 1.39 eV for the Se vacancy (2+), 2.09 eV for Ti on Cu (3+), 1.41 eV for P on Cu (2+), 2.94 eV for interstitial Ti (4+), 2.69 eV for interstitial Ti (3+, spin 1/2), 3.66 eV for Ti on Se (4+), 5.83 eV for Ti on Se (6+), 5.09 eV for Ti on Se (5+, spin 1/2), 1.19 eV for Se on P (+), 1.45 eV for Cu on Se (+), 1.51 eV for P on Cu (+, spin 1/2), 3.15 eV for Ti on Se (2+), 1.71 eV for Ti on Cu (+, spin 1), 5.53 eV for the PSe₄ vacancy (3+), 5.00 eV for the PSe₄ vacancy (2+, spin 1/2), 3.29 eV for Ti on Se (+, spin 1/2) and 3.61 eV for the PSe₄ vacancy (+). Where a defect costs more at a greater charge, by these energies it never takes that charge with the Fermi level in the gap. For a lower form of Ti on Se (4+) and a lower form of Ti on Se (6+) there is only a rough estimate from PBEsol, by which each would pin the Fermi level later. Interstitial Cu (+) has 3 Se at 2.27 to 2.38 Å.", "n-type limit: −0.23 eV, counted from the conduction-band bottom into the gap, and so inside the band. Only with the Fermi level there would the Cu vacancy (−) cost nothing. By HSE06's edges that is too near the edge to tell whether n-type doping is hindered. This is in the growth that favours n-type doping most, with chemical potentials, counted from the elements at 0 K, of −0.28 eV for Cu, −3.62 eV for Ti, −0.13 eV for P and −0.15 eV for Se, in equilibrium with solid TiSe₂ from the Materials Project, solid CuP₂Se from OQMD and solid Cu₃PSe₄ from the Materials Project. The limit depends on how stable solid CuP₂Se really is, for which only a predicted structure was used.", "In that growth, with the Fermi level at the conduction-band bottom, the formation energies, in the order in which the acceptors would pin it, are 0.23 eV for the Cu vacancy (−), 0.52 eV for Cu on Ti (2−, spin 1/2), 0.78 eV for Cu on Ti (3−), 1.04 eV for Cu on P (4−), 0.89 eV for Cu on P (3−, spin 1/2), 1.95 eV for the Ti vacancy (4−), 1.49 eV for the Ti vacancy (3−, spin 1/2), 0.55 eV for the P vacancy (−), 0.57 eV for Ti on P (−), 1.75 eV for the P vacancy (3−), 1.43 eV for the Ti vacancy (2−), 0.73 eV for Cu on Ti (−, spin 1), 0.73 eV for P on Se (−), 1.49 eV for the P vacancy (2−, spin 1/2), 2.00 eV for the Ti vacancy (−, spin 1/2), 4.90 eV for Ti on Se (2−) and 4.10 eV for Ti on Se (−, spin 1/2). Where a defect costs more at a greater charge, by these energies it never takes that charge with the Fermi level in the gap. Around the Cu vacancy (−), its 4 nearest Se (at first 2.38 to 2.42 Å away) move by under 0.05 Å on average.", "Interstitial P (5+), interstitial P (4+), Se on Cu (+), Se on Ti (2+), Se on Ti (+), Ti on Se (3+), Ti on Cu (2+), P on Cu (4+), P on Cu (3+) and P on Ti (+) are left out, since each doesn't hold that charge here, and takes electrons from the valence band or from distant atoms. The Se vacancy (2−), the Se vacancy (−), the P vacancy (5−), the P vacancy (4−), interstitial Se (2−), interstitial Se (−), Se on Ti (2−), Se on Ti (−), Cu on Se (−), Ti on Se (4−) and Ti on Se (3−) are left out, since each doesn't hold that charge here, and gives electrons to the conduction band or to distant atoms. Whether a defect holds a charge was tested only in PBEsol or r²SCAN, so a state that is left out might be held with the Fermi level between r²SCAN's band edge and HSE06's. Both limits lie beyond r²SCAN's own band edges, so such a state could pin the Fermi level sooner. One of the runs for each of Ti on Se (4+) and Ti on Se (6+) gave no usable energy, so a cheaper form may have been missed. A hole or an electron in a wide orbital that is made of a band's own states is taken to move with that band's edge from r²SCAN to HSE06. The formation energies above include that change, which is 0.48 eV for the PSe₄ vacancy (3+), 0.24 eV for the Ti vacancy (−, spin 1/2) and 0.64 eV for Ti on Se (2−)."]}, "run_times": {"this_property": ["Our DFT code, r²SCAN single point, 2 runs (32 atoms): 12 s (16 k-points) and 31 s (60 k-points) on 16 vCPUs (AMD EPYC).", "Our DFT code, r²SCAN single point with band energies, 3 runs (32 atoms): from 21 s (24 k-points, bands at 4 k-points) to 87 s (36 k-points, bands at 134 k-points) on 16 vCPUs, summing to 2.4 min.", "Our DFT code, HSE06 single point with band energies (32 atoms, 12 k-points, bands at 2 k-points): 5.8 min on 32 vCPUs (Intel Xeon).", "Our DFT code, HSE06 single point (32 atoms, 12 k-points): 4.2 min on 32 vCPUs (Intel Xeon).", "Our DFT code, r²SCAN DFPT permittivity and Born charges with their ground state (32 atoms, 12 k-points): 32 min on 16 vCPUs (AMD EPYC).", "Our DFT code, r²SCAN DFPT Γ-point phonons with their ground state (32 atoms, 12 k-points): 2.6 min on 16 vCPUs (AMD EPYC).", "pydefect, finite-size charge corrections, 191 runs: 2 to 4 s each on 4 vCPUs, summing to 7.2 min.", "Its runs, timed or not, include those on the perfect crystal, and any on an element, but not those behind its hull of competing phases."]}}